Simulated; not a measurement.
{"formula": "Sr2BiRuO6", "space_group": "C2/m", "property": "magnetic ground state among collinear orders", "method": {"name": "r²SCAN", "program": "dft", "known_error": "On insulators without a U in our tests, it told rightly whether a magnet has a net moment or is an antiferromagnet in 124 of 135, missed measured ordered moments by 0.4 μB on average, and gave an order to 9 of 22 that really have none. Its competing phases and elements may have used any of our builds. Put on one zero, their energies agreed within 0.13 meV per atom in nine of ten, but about one magnetic run in fifty ended in another state."}, "notes": ["The moments are spins alone, and a site's is that within a sphere whose radius is about 0.4 of its atom's shortest bond. That holds only a third to three quarters of a 4d or 5d ion's spin.", "A label such as O1 counts that element's sites, in the structure's order.", "The values with spin–orbit coupling rest on a further run, with no atom moved and the spins started along c. All the others leave it out.", "With spin–orbit coupling a gap in r²SCAN is usually too narrow, so it needn't be nearer the real one than the gap without.", "The magnetic orders were compared without spin–orbit coupling, which is strong on Ru, and can change which is lowest."], "caution": "Some of these results are doubtful; see the notes after them.", "structure": {"cell": {"a": 10.013, "b": 5.824, "c": 5.936, "beta": 124.28}, "sites": [["Sr", "4i", 0.2449, 0, 0.7297], ["Bi", "2a", 0, 0, 0], ["Ru", "2d", 0, 0.5, 0.5], ["O", "4i", 0.274, 0, 0.179], ["O", "8j", 0.055, 0.2646, 0.3289]], "relaxed_in": "r²SCAN", "starting_structure": "a calculated one, made by putting other elements into a structure from the Materials Project or the Crystallography Open Database and relaxing it with the learned potential PET-OMat"}, "values": {"magnetic_order": "antiferromagnetic", "kind_of_order_is_decided_in_this_method": true, "net_moment_μB_per_formula_unit": 0.0, "site_moments_μB": {"Ru": [1.6, -1.6], "O1": [0.1, -0.1], "O2": [0.1, -0.1]}, "with_spin_orbit": {"sizes_of_spin_moments_μB": {"Ru": 1.59}}, "without_it_on_the_same_k_points": {"sizes_of_spin_moments_μB": {"Ru": 1.6}}, "list_of_orders": [{"order": "the ground state's order (spins opposed in all of the Ru–Ru pairs at 5.79 Å, none at 5.82 Å and 2/3 at 5.94 Å)", "energy_meV_per_magnetic_atom": -35}, {"order": "spins opposed in half of the Ru–Ru pairs at 5.79 Å, all at 5.82 Å and 1/3 at 5.94 Å", "energy_meV_per_magnetic_atom": -25}, {"order": "spins opposed in half of the Ru–Ru pairs at 5.79 Å, all at 5.82 Å and 2/3 at 5.94 Å", "energy_meV_per_magnetic_atom": -25}, {"order": "spins opposed in none of the Ru–Ru pairs at 5.79 Å, none at 5.82 Å and all at 5.94 Å", "energy_meV_per_magnetic_atom": -22}, {"order": "parallel spins", "energy_meV_per_magnetic_atom": 0}]}, "ground_state": {"method": "r²SCAN", "program": "dft", "energy_above_hull_meV_per_atom": 35}, "notes_on_the_results": {"notes": ["By their coarse meshes of k-points, the list's energies can be several meV off.", "Spins are opposed in all of the Ru–Ru pairs at 5.79 Å and in none at 5.82 Å. The spins form alternating (100) layers, 4.1 Å apart.", "This is the lowest state found from seven collinear starts. The list's distances and energies, per Ru, are from rougher runs with fewer k-points, on the structure relaxed from parallel spins. With the full k-points, and relaxed only where that promised a gain, this state lies 35 meV per Ru below parallel spins. Relaxing this order promised next to no gain, so its structure is the one to which the parallel start relaxed. The list leaves out further states, from −21 up.", "Without a U, the gap in r²SCAN of a compound with moments on an open d shell can be several times too narrow."]}}